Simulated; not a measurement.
{"formula": "Pd2CuAl", "space_group": "P4/mmm", "property": "electric field gradients and quadrupole couplings", "method": {"name": "r²SCAN", "program": "our DFT code", "known_error": "In our tests on 74 crystals, 83 quadrupole couplings of various elements lay typically 10% from the measured ones, and within 25% four times in five, though small ones can be far off."}, "notes": ["The gradients are for atoms at rest. Vzz is the tensor's principal value of largest size. A coupling is the size of eQVzz/h, for the isotope's tabulated quadrupole moment Q (Stone, IAEA, INDC(NDS)-0833, 2021).", "The gradient at Pd is what is left of large parts that cancel. In our repeats of gradients over 0.3 × 10²¹ V/m² that passed our other checks, our DFT code's and VASP's sizes differed by over a quarter at 3 of 36 sites of Pd and 12 of 55 of Pt."], "caution": "Some of these results are doubtful; see the notes after them.", "values": {"sites": {"Pd": {"Vzz_1e21_V_per_m2": -1.39, "asymmetry": 0.0, "isotope": "105Pd", "quadrupole_coupling_size_MHz": 22.2, "highest_NQR_line_MHz": 6.67}, "Cu": {"Vzz_1e21_V_per_m2": 1.13, "asymmetry": 0.0, "Vzz_axis": "along c (towards a neighbouring Al)", "isotope": "63Cu", "quadrupole_coupling_size_MHz": 6.0, "highest_NQR_line_MHz": 3.0}, "Al": {"Vzz_1e21_V_per_m2": 0.17, "asymmetry": 0.0, "isotope": "27Al", "quadrupole_coupling_size_MHz": 0.617, "highest_NQR_line_MHz": 0.185}}}, "structure": {"cell": {"a": 3.076, "c": 5.744}, "sites": [["Pd", "2g", 0, 0, 0.2531], ["Cu", "1c", 0.5, 0.5, 0], ["Al", "1d", 0.5, 0.5, 0.5]], "relaxed_in": "r²SCAN", "starting_structure": "a calculated one from the Open Quantum Materials Database"}, "ground_state": {"method": "r²SCAN", "program": "our DFT code", "energy_above_hull_meV_per_atom": 28, "magnetic_order": "none"}, "notes_on_the_results": {"notes": ["By Löwdin's projections, Cu's d orbitals hold 9.79 electrons, and dxy + dx²−y² − (dxz + dyz)/2 − dz² is +0.03, with z along the axis of Vzz. These counts move charge from anions to cations, so they compare only between sites with like neighbours, and to about 0.03 electron. A positive imbalance makes Vzz more positive, but uneven p orbitals, which aren't counted, often outweigh it.", "At Pd and Al, a coarser mesh of k-points may change the gradient by up to a quarter, or by 0.04 × 10²¹ V/m² where it is small.", "The remaining notes are on the crystal's structure and ground state.", "The crystal lies 28 meV per atom above another structure of this formula, one from OQMD in space group I4/mmm."]}, "run_times": {"this_property": ["Our DFT code, r²SCAN single point with electric field gradients (4 atoms, 18,144 k-points): 17 s on 16 vCPUs (Intel Xeon).", "Our DFT code, r²SCAN single point with electric field gradients (4 atoms, 7,200 k-points): 30 s on 4 vCPUs (Intel Xeon).", "Our DFT code, r²SCAN single point (4 atoms, 3,600 k-points): 24 s on 4 vCPUs (Intel Xeon).", "Together these used 8.1 vCPU-minutes."]}}